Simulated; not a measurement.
{"material": "amorphous SiO₂/largely crystalline HfO₂ with an oxide layer of 50% Cs and 50% Nb", "family": "dipole layers between amorphous silica and largely crystalline hafnia", "design": {"dopant": "Cs", "codopant": "Nb", "share": 50}, "added_cations_1e14_per_cm2": {"Cs": 3.63, "Nb": 3.63}, "method": "Learned potentials made this structure. NEP89 quenched the two films, and PET-MAD relaxed them, and then, with every mass set to 25 u, melted the middle of the stack at 5000 K, held it at 3200 K for 4.5 ps, cooled it to 1400 K in 9 ps and then to 100 K, and relaxed it. r²SCAN at 500 eV (PAW, Γ point, dipole correction) then relaxed it for up to 12 steps, towards 0.12 eV/Å. Atoms tagged 0 stayed where the potentials put them, and those tagged 2 moved as one body. The undoped stacks' and crystalline oxides' values were calculated beforehand in the DFT code, with the same PAW files. A threshold shift is the vacuum step of a blank, which is the same stack with a layer of HfO₂, less this stack's.", "check_against_measurements": "This method missed its check: for six elements, differences between mean shifts were 0.32 V off, where 0.25 was allowed and predicting no change gives 0.44. That supports a large change's direction, and not its size. The other quantities are unchecked. No measured shift was compared for Cs. No measured shift was compared for Nb.", "limits": "There is no silicon channel, gate metal or fixed charge, and the layer was put at the interface by hand. The potentials have no explicit long-range electrostatics. PET-MAD's energies favour large dipoles more than r²SCAN's do, so it probably exaggerates differences between layers. The slab's free faces can set its gap. The melt's height is fixed by an assumed volume for each oxide, which the added thickness mostly repeats.", "note": "This is one small glass. Its step scatters from glass to glass by 0.6 to 1.2 V, depending on the layer, so only the mean of many is a prediction. A state's shares are as the DFT code divides it among the atoms, and another division would give other shares.", "zero_of_the_shifts": "The blank only adds HfO₂ to HfO₂, which should shift nothing, yet its vacuum step lies 0.26 ± 0.05 V from that of the stack with no layer, for an unknown cause. So the zero of these shifts is unsure by about that much, and those from the blank were mostly more negative than the measured ones.", "threshold_shift_of_all_cells_V": {"mean": -1.12, "standard_error": 0.103, "cells": 126, "mean_from_the_stack_with_no_layer": -0.86}, "r2SCAN": {"vacuum_step_hafnia_less_silica_eV": 0.579, "slab_gap_eV": 3.305, "highest_filled_state_shares": {"O": 0.95, "Si": 0.0, "Hf": 0.03, "Nb": 0.01, "Cs": 0.0}, "lowest_empty_state_shares": {"O": 0.68, "Si": 0.31, "Hf": 0.0, "Nb": 0.0, "Cs": 0.01}, "threshold_shift_V": -2.401, "largest_force_left_eV_per_angstrom": 0.814, "dopants": {"Cs": {"effective_coordination_number": 6.23, "oxygen_bond_angstrom": 3.023, "share_of_its_oxygens_on_Si": 0.48, "share_of_its_oxygens_on_Hf": 0.4}, "Nb": {"effective_coordination_number": 4.39, "oxygen_bond_angstrom": 1.909, "share_of_its_oxygens_on_Si": 0.0, "share_of_its_oxygens_on_Hf": 0.83}}, "Si_O_Si_bridges": 47, "oxygens_on_one_Si": 2, "O_O_bonds": 0}, "structure_from_the_learned_potentials": {"cell_angstrom": [10.5, 10.5, 30.0], "elements": "O O Si O O O O O O Si Si Si Si O O Si O Si O O O Si Si O O Si O O Si O O O O Si O Si Si O O Si O O O O O O O O Si O O O Si O O O O Si Si Si Si O Si Si O O O O O Si O O Hf O O Hf O Hf Hf O O O Hf Hf O O Hf O Hf O Hf O O O Hf O Hf O O O O O Hf O O O O O O O O O O O O O O O O Hf O O Hf Hf O O O Hf O O Hf Hf O O O Hf O O Hf Hf O Hf Hf Hf Nb O O Nb O Cs O Nb O Cs O O Cs Cs O O O O O Nb", "tags": "11001001010010001110111011101010100111100110100101100101011000010011101021212121212121112222221211111221222211121111211111121122221122221221212211111111111111111111", "positions_angstrom": [[10.007, 2.53, 12.544], [4.258, 8.741, 9.779], [0.344, 5.976, 6.176], [9.718, 9.804, 5.364], [2.982, 2.258, 8.83], [4.152, 6.838, 7.862], [7.251, 0.693, 5.248], [8.813, 4.553, 11.368], [0.529, 8.757, 7.483], [6.751, 9.754, 11.33], [0.458, 9.596, 8.855], [3.5, 6.407, 6.435], [4.657, 5.272, 11.458], [6.832, 5.11, 6.726], [0.654, 3.058, 7.907], [5.507, 4.121, 6.594], [6.88, 10.184, 9.765], [9.327, 8.51, 11.168], [7.87, 5.59, 9.11], [6.113, 8.684, 7.868], [1.033, 2.482, 10.465], [4.325, 3.058, 9.362], [7.834, 5.659, 10.732], [4.323, 5.068, 5.979], [0.284, 8.521, 11.948], [1.551, 9.522, 11.558], [4.139, 4.76, 12.899], [5.189, 3.599, 8.102], [1.356, 2.036, 8.941], [5.562, 2.706, 5.722], [6.269, 5.49, 11.23], [8.28, 10.356, 7.452], [6.015, 0.381, 12.177], [6.818, 10.139, 8.135], [4.544, 0.043, 5.332], [0.997, 2.124, 12.08], [3.634, 3.346, 13.648], [5.799, 8.47, 11.734], [9.641, 9.067, 9.665], [5.759, 1.071, 5.885], [3.595, 9.379, 7.483], [3.895, 6.707, 11.367], [5.15, 2.141, 10.406], [9.48, 6.137, 7.105], [2.22, 2.864, 12.865], [8.721, 3.647, 7.456], [3.735, 7.748, 5.473], [1.652, 9.365, 9.936], [0.486, 8.895, 5.849], [7.35, 2.508, 11.808], [8.599, 7.069, 11.097], [1.92, 6.02, 6.653], [4.563, 8.34, 8.287], [8.062, 3.873, 13.928], [1.916, 9.595, 5.404], [3.96, 4.39, 10.262], [0.292, 7.362, 5.279], [4.256, 8.266, 11.291], [5.842, 1.959, 11.884], [8.717, 0.44, 5.98], [3.476, 9.358, 5.854], [0.119, 4.393, 5.697], [10.071, 3.192, 6.691], [8.558, 3.388, 12.552], [9.642, 1.796, 5.979], [0.574, 0.648, 8.479], [3.03, 9.036, 12.059], [1.23, 0.494, 12.113], [4.853, 2.384, 13.09], [8.234, 5.179, 7.593], [8.253, 9.484, 11.887], [5.866, 0.78, 7.482], [6.663, 5.876, 23.225], [5.333, 9.09, 16.163], [4.914, 6.99, 22.934], [3.492, 6.865, 19.026], [6.662, 4.503, 24.697], [4.611, 4.097, 20.418], [1.416, 3.213, 24.325], [3.173, 0.269, 21.141], [3.165, 4.504, 24.696], [6.485, 3.228, 20.796], [8.414, 8.463, 24.321], [1.209, 9.783, 17.557], [1.417, 9.718, 22.738], [2.551, 10.075, 16.117], [9.907, 7.001, 19.102], [0.496, 2.994, 19.748], [3.163, 5.876, 23.222], [3.163, 9.753, 24.697], [10.164, 0.63, 23.221], [10.164, 4.506, 24.698], [3.164, 2.063, 24.752], [6.664, 7.313, 24.75], [1.534, 8.665, 20.934], [1.415, 4.467, 22.741], [1.51, 4.66, 20.408], [10.075, 5.405, 20.978], [5.219, 5.709, 19.204], [2.885, 3.002, 20.841], [4.606, 1.345, 16.551], [8.412, 4.468, 22.742], [8.414, 3.212, 24.325], [6.682, 8.459, 21.03], [10.164, 2.064, 24.749], [3.163, 7.312, 24.747], [4.914, 1.741, 22.934], [10.164, 7.316, 24.749], [8.418, 2.958, 19.125], [5.024, 2.954, 18.687], [8.986, 3.197, 16.547], [8.412, 9.717, 22.737], [0.147, 8.11, 17.604], [10.13, 0.582, 21.158], [5.188, 0.226, 18.916], [3.467, 8.146, 20.807], [8.413, 6.992, 22.933], [2.853, 4.578, 18.782], [6.624, 0.493, 21.102], [6.66, 1.685, 19.421], [3.265, 5.593, 21.094], [5.267, 8.115, 18.96], [8.249, 4.376, 20.564], [6.664, 0.627, 23.224], [1.47, 6.859, 19.779], [3.014, 8.848, 18.239], [10.163, 9.756, 24.69], [1.415, 8.463, 24.321], [4.914, 9.714, 22.74], [1.415, 1.744, 22.934], [8.528, 9.768, 20.548], [1.646, 1.4, 20.286], [4.915, 4.465, 22.739], [6.665, 2.063, 24.75], [6.664, 9.754, 24.696], [4.914, 8.46, 24.323], [10.025, 8.241, 20.791], [8.414, 1.744, 22.933], [3.164, 0.627, 23.225], [3.448, 2.741, 17.37], [1.414, 6.993, 22.932], [4.915, 9.58, 20.574], [10.163, 5.878, 23.225], [4.915, 3.212, 24.323], [6.71, 7.093, 19.698], [1.378, 3.299, 16.918], [8.089, 0.38, 18.99], [4.246, 10.056, 17.152], [1.148, 9.989, 19.563], [3.243, 7.505, 14.602], [2.49, 1.346, 18.422], [10.074, 2.687, 17.804], [0.068, 5.223, 18.203], [1.062, 5.628, 10.119], [8.199, 8.205, 19.053], [2.878, 6.443, 17.096], [7.008, 5.27, 16.083], [7.474, 0.952, 15.285], [3.54, 3.538, 15.229], [6.809, 5.786, 21.163], [8.131, 5.765, 19.058], [10.391, 0.906, 17.4], [0.804, 5.755, 15.284], [1.41, 5.273, 16.845]]}, "structure_after_r2SCAN": {"cell_angstrom": [10.5, 10.5, 30.0], "elements": "O O Si O O O O O O Si Si Si Si O O Si O Si O O O Si Si O O Si O O Si O O O O Si O Si Si O O Si O O O O O O O O Si O O O Si O O O O Si Si Si Si O Si Si O O O O O Si O O Hf O O Hf O Hf Hf O O O Hf Hf O O Hf O Hf O Hf O O O Hf O Hf O O O O O Hf O O O O O O O O O O O O O O O O Hf O O Hf Hf O O O Hf O O Hf Hf O O O Hf O O Hf Hf O Hf Hf Hf Nb O O Nb O Cs O Nb O Cs O O Cs Cs O O O O O Nb", "tags": "11001001010010001110111011101010100111100110100101100101011000010011101021212121212121112222221211111221222211121111211111121122221122221221212211111111111111111111", "positions_angstrom": [[10.044, 2.52, 12.487], [4.242, 8.764, 9.77], [0.344, 5.976, 6.176], [9.718, 9.804, 5.364], [3.01, 2.182, 8.778], [4.152, 6.838, 7.862], [7.251, 0.693, 5.248], [8.766, 4.346, 11.043], [0.529, 8.757, 7.483], [6.748, 9.677, 11.304], [0.458, 9.596, 8.855], [3.5, 6.407, 6.435], [4.652, 5.194, 11.328], [6.832, 5.11, 6.726], [0.654, 3.058, 7.907], [5.507, 4.121, 6.594], [6.911, 10.162, 9.751], [9.316, 8.421, 11.126], [7.798, 5.664, 9.043], [6.113, 8.684, 7.868], [1.107, 2.381, 10.468], [4.326, 3.009, 9.334], [7.832, 5.577, 10.652], [4.323, 5.068, 5.979], [0.259, 8.425, 11.926], [1.536, 9.423, 11.573], [4.126, 4.633, 12.748], [5.189, 3.599, 8.102], [1.376, 2.03, 8.922], [5.562, 2.706, 5.722], [6.268, 5.388, 11.155], [8.28, 10.356, 7.452], [5.961, 0.302, 12.082], [6.818, 10.139, 8.135], [4.544, 0.043, 5.332], [1.009, 2.005, 12.067], [3.661, 3.253, 13.552], [5.803, 8.383, 11.678], [9.64, 9.034, 9.648], [5.759, 1.071, 5.885], [3.595, 9.379, 7.483], [3.929, 6.643, 11.253], [5.218, 2.163, 10.389], [9.48, 6.137, 7.105], [2.25, 2.725, 12.838], [8.721, 3.647, 7.456], [3.735, 7.748, 5.473], [1.642, 9.367, 9.945], [0.486, 8.895, 5.849], [7.384, 2.424, 11.959], [8.628, 6.953, 11.086], [1.92, 6.02, 6.653], [4.563, 8.34, 8.287], [8.302, 4.34, 13.595], [1.916, 9.595, 5.404], [3.889, 4.341, 10.172], [0.292, 7.362, 5.279], [4.247, 8.208, 11.255], [5.877, 1.888, 11.878], [8.717, 0.44, 5.98], [3.476, 9.358, 5.854], [0.119, 4.393, 5.697], [10.071, 3.192, 6.691], [8.624, 3.408, 12.425], [9.642, 1.796, 5.979], [0.574, 0.648, 8.479], [3.001, 8.894, 12.065], [1.188, 0.381, 12.152], [4.878, 2.288, 13.07], [8.234, 5.179, 7.593], [8.242, 9.381, 11.858], [5.866, 0.78, 7.482], [7.126, 5.205, 22.679], [5.918, 8.836, 15.63], [5.378, 6.319, 22.388], [3.928, 6.244, 18.492], [7.125, 3.832, 24.151], [5.155, 3.482, 20.017], [1.879, 2.542, 23.779], [3.719, -0.27, 20.601], [3.628, 3.833, 24.15], [7.02, 2.546, 20.329], [8.878, 7.792, 23.775], [1.794, 9.168, 17.128], [1.88, 9.047, 22.192], [3.011, 9.54, 15.581], [10.337, 6.361, 18.438], [0.96, 2.333, 19.18], [3.626, 5.205, 22.676], [3.627, 9.082, 24.151], [10.628, -0.041, 22.675], [10.627, 3.835, 24.152], [3.628, 1.392, 24.206], [7.128, 6.642, 24.204], [1.884, 7.848, 20.47], [1.879, 3.796, 22.195], [1.968, 3.977, 19.872], [10.543, 4.71, 20.419], [5.635, 5.044, 18.669], [3.342, 2.398, 20.239], [4.897, 1.022, 16.045], [8.876, 3.797, 22.196], [8.878, 2.541, 23.779], [7.135, 7.787, 20.489], [10.628, 1.394, 24.203], [3.627, 6.641, 24.202], [5.378, 1.07, 22.388], [10.628, 6.645, 24.203], [8.821, 2.392, 18.494], [5.418, 2.309, 18.334], [9.406, 2.164, 15.821], [8.876, 9.046, 22.191], [0.547, 7.612, 17.038], [10.594, -0.085, 20.61], [5.675, -0.374, 18.367], [3.856, 7.526, 20.241], [8.877, 6.321, 22.387], [3.176, 4.012, 18.13], [7.08, -0.195, 20.551], [7.115, 1.05, 18.93], [3.721, 4.959, 20.533], [5.718, 7.448, 18.419], [8.725, 3.739, 20.019], [7.127, -0.044, 22.678], [1.868, 6.173, 19.203], [3.613, 8.318, 17.687], [10.627, 9.085, 24.145], [1.879, 7.792, 23.775], [5.377, 9.043, 22.194], [1.879, 1.073, 22.388], [8.946, 9.091, 20.001], [2.039, 0.706, 19.834], [5.378, 3.794, 22.193], [7.128, 1.392, 24.204], [7.128, 9.083, 24.15], [5.378, 7.789, 23.777], [10.387, 7.53, 20.206], [8.877, 1.073, 22.387], [3.627, -0.044, 22.679], [3.723, 2.203, 17.123], [1.877, 6.322, 22.386], [5.303, 8.956, 20.012], [10.626, 5.207, 22.679], [5.378, 2.541, 23.777], [7.146, 6.447, 19.16], [1.668, 2.599, 16.437], [8.566, -0.234, 18.478], [4.716, 9.689, 16.601], [1.705, 9.243, 19.152], [4.19, 7.14, 14.413], [2.929, 0.61, 17.954], [10.421, 1.963, 17.214], [0.43, 4.687, 17.369], [0.978, 5.472, 11.735], [8.598, 7.582, 18.423], [3.183, 5.947, 16.607], [7.157, 3.918, 15.944], [8.542, -1.148, 15.522], [3.686, 3.483, 15.141], [7.214, 5.082, 20.602], [8.569, 5.136, 18.523], [10.9, 0.186, 17.075], [1.461, 5.173, 14.555], [1.915, 4.617, 16.165]]}, "run_times": ["melt and quench of 2 cells with the learned potential PET-MAD, 64 runs (164 atoms): 2,175 to 7,073 s each on 4 vCPUs (AMD EPYC, Intel Xeon).", "r²SCAN relaxation, 127 runs (164 atoms): 113 to 1,420 s each on 16 vCPUs (AMD EPYC, Intel Xeon).", "HSE06 single point, 4 runs (164 atoms): 481 to 994 s each on 16 vCPUs (AMD EPYC, Intel Xeon)."]}